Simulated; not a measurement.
{"formula": "La5Sn3S", "space_group": "P6_3/mcm", "property": "magnetic moments under pressure", "method": {"name": "r²SCAN, from cells of slightly less and more volume with the shape and atoms relaxed, at 0 K", "program": "dft", "known_error": "In our tests of r²SCAN on three strongly magnetic metals, the net moment's fall with pressure was within 12% of the measured one in two of them, but three times too small in YFe₂, and in 29 crystals whose d ln m/d ln V was 1 or more, another meta-GGA found no magnetic order in half, and typically differed by a factor of two in the rest."}, "notes": ["The values leave out spin–orbit coupling."], "caution": "The crystal's structure or ground state is in some doubt; see the notes after the results.", "structure": {"cell": {"a": 9.593, "c": 7.131}, "sites": [["La", "4d", "1/3", "2/3", 0], ["La", "6g", 0.2452, 0, 0.25], ["Sn", "6g", 0.6042, 0, 0.25], ["S", "2b", 0, 0, 0]], "relaxed_in": "r²SCAN", "starting_structure": "a guess, made by putting other elements into another crystal's structure, and relaxing or resizing it with learned potentials"}, "values": {"log_moment_slope_with_log_volume": 0.38, "hydrostatic_bulk_modulus_GPa": 56.2}, "ground_state": {"method": "r²SCAN", "program": "dft", "energy_above_hull_meV_per_atom": 0, "magnetic_order": "ferromagnetic"}, "notes_on_the_results": {"notes": ["With 2% less and more volume (steps of 0.02 in ln V), and the shape and atoms relaxed, in the same magnetic order, the pressure changes by +1.17 and −1.08 GPa, which is a bulk modulus of 56.2 GPa. Each 1% of volume changes a by 0.24% and c by 0.52%.", "The integral of the spin density's size, which is 0.14 μB per atom, changes by −0.69% when squeezed and by +0.84% when stretched, so d ln m/d ln V is 0.38. The net moment changes by −0.003 and +0.005 μB per formula unit.", "The remaining notes are on the crystal's structure and ground state.", "DFT often gives a metal weak moments that the real one lacks, so this one's may not be real."]}, "run_times": {"this_property": ["r²SCAN relaxation in a fixed cell, 5 runs (18 atoms, 189 k-points, spin-polarised): from 61 s (2 steps) to 2.2 min (4 steps) on 16 vCPUs (Intel Xeon), summing to 8.0 min."]}}